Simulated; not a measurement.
{"formula": "Mn3Pd5", "space_group": "P4/mmm", "property": "electric field gradients and quadrupole couplings", "method": {"name": "r²SCAN", "program": "our DFT code", "known_error": "In our tests on 74 crystals, none a known magnet or with a U, 83 quadrupole couplings lay typically 10% from the measured ones, but small ones can be far off, and in four salts with nearly degenerate d orbitals Fe's Mössbauer splittings were mostly 1.6 to 3 times too large."}, "notes": ["The gradients are for atoms at rest. Vzz is the tensor's principal value of largest size. A coupling is the size of eQVzz/h, for the isotope's tabulated quadrupole moment Q (Stone, IAEA, INDC(NDS)-0833, 2021). A site's number counts its element's sites in the structure's order.", "The gradients are those of the magnetic state, whose order, uneven filling of the orbitals or slight distortion can give a site a gradient or an asymmetry that the structure's symmetry forbids. Where it makes a site's atoms differ, the largest is given. An NQR line leaves out the hyperfine field of that order, which would split it.", "The remaining notes are on the crystal's structure and ground state.", "r²SCAN can give a metal moments that are too large, or that the real one lacks, and can choose the wrong order.", "r²SCAN's large moments on Mn made several metals' volumes over 5% too large in our tests."], "caution": "Some of these results are doubtful; see the notes after them.", "structure": {"cell": {"a": 2.844, "c": 14.604}, "sites": [["Mn", "1a", 0, 0, 0], ["Mn", "2h", 0.5, 0.5, 0.375], ["Pd", "1b", 0, 0, 0.5], ["Pd", "2g", 0, 0, 0.2563], ["Pd", "2h", 0.5, 0.5, 0.1202]], "relaxed_in": "r²SCAN", "starting_structure": "a calculated one from the Alexandria database"}, "values": {"sites": {"Mn1": {"Vzz_1e21_V_per_m2": -1.47, "asymmetry": 0.48, "Vzz_axis": "along c", "isotope": "55Mn", "quadrupole_coupling_size_MHz": 11.7, "highest_NQR_line_MHz": 3.37}, "Mn2": {"Vzz_1e21_V_per_m2": -1.4, "asymmetry": 0.25, "Vzz_axis": "along c", "isotope": "55Mn", "quadrupole_coupling_size_MHz": 11.2, "highest_NQR_line_MHz": 3.31}, "Pd1": {"Vzz_1e21_V_per_m2": 5.57, "asymmetry": 0.11, "isotope": "105Pd", "quadrupole_coupling_size_MHz": 88.9, "highest_NQR_line_MHz": 26.6}, "Pd2": {"Vzz_1e21_V_per_m2": 2.82, "asymmetry": 0.5, "isotope": "105Pd", "quadrupole_coupling_size_MHz": 44.9, "highest_NQR_line_MHz": 12.9}, "Pd3": {"Vzz_1e21_V_per_m2": 3.18, "asymmetry": 0.43, "isotope": "105Pd", "quadrupole_coupling_size_MHz": 50.8, "highest_NQR_line_MHz": 14.7}}}, "ground_state": {"method": "r²SCAN", "program": "our DFT code", "energy_above_hull_meV_per_atom": 20, "magnetic_order": "antiferromagnetic"}, "notes_on_the_results": {"notes": ["By Löwdin's projections, Mn1's d orbitals hold 5.44 electrons, and dxy + dx²−y² − (dxz + dyz)/2 − dz² is −0.02, with z along the axis of Vzz; Mn2's d orbitals hold 5.44 electrons, and dxy + dx²−y² − (dxz + dyz)/2 − dz² is −0.02, with z along the axis of Vzz. These counts move charge from anions to cations, so they compare only between sites with like neighbours, and to about 0.03 electron. A positive imbalance makes Vzz more positive, but uneven p orbitals, which aren't counted, often outweigh it.", "The gradient at Pd1, Pd2 and Pd3 is what is left of large parts that cancel. In our repeats of gradients over 0.3 × 10²¹ V/m² that passed our other checks, our DFT code's and VASP's sizes differed by over a quarter at 3 of 36 sites of Pd and 12 of 55 of Pt.", "At Pd1, Pd2 and Pd3, a coarser mesh of k-points may change the gradient by up to a quarter, or by 0.04 × 10²¹ V/m² where it is small.", "The remaining notes are on the crystal's structure and ground state.", "Another structure of this formula, one from the Materials Project in space group Cmmm, lies 18 meV per atom below the crystal.", "In its magnetic order, a distortion strains the crystal by up to 0.3%, which is averaged out in the structure that is given."]}, "run_times": {"this_property": ["Our DFT code, r²SCAN single point with electric field gradients, 2 runs (16 atoms, spin-polarised): 33 s (396 k-points) and 59 s (726 k-points) on 16 vCPUs (AMD EPYC).", "Our DFT code, r²SCAN single point (16 atoms, 396 k-points, spin-polarised): 48 s on 16 vCPUs (AMD EPYC).", "Together these used 37 vCPU-minutes."]}}